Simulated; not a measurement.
{"formula": "Sc2Rh5SiB2", "space_group": "P4/mbm", "property": "phonon-limited electrical resistivity", "method": {"name": "Harmonic phonons and their coupling to the electrons by linear response in r²SCAN, without spin–orbit coupling, and then the Boltzmann equation, whose result our own script scales to the converged plasma energy", "program": "dft", "known_error": "In our tests it gave 0.35 to 1.6 times the measured resistivities of 37 compounds, and typically 0.85 times."}, "notes": ["The mesh of phonons stands for a supercell 11 Å wide. The electrons' smearing of 0.4 eV, with which the phonons were calculated, can hide a weak charge-density wave. For the sums over the Fermi surface, the phonons and their coupling were interpolated onto a much denser mesh.", "The resistivity that is given without an axis is the inverse of the conductivity's mean over directions, the mean free path is a mean too, and the plasma energy a root mean square.", "In our tests on 20 superconductors, λ in r²SCAN was typically 1.5 times the value inferred from experiment."], "caution": "Some of these results are doubtful; see the notes after them.", "values": {"resistivity_300K_microohm_cm": 27, "resistivity_by_axis_300K_microohm_cm": {"a": 160, "c": 10}, "resistivity_rise_300K_percent_per_K": 0.37, "resistivity_77K_microohm_cm": 4.5, "resistivity_of_8nm_wire_along_best_of_three_axes_300K_microohm_cm": 16, "current_weighted_mean_free_path_300K_nm": 10, "drude_lifetime_300K_fs": 17, "electronic_thermal_conductivity_by_wiedemann_franz_300K_W_per_m_K": 27, "plasma_energy_eV": 3.2, "plasma_energy_by_axis_eV": {"a": 1.4, "c": 5.3}, "root_mean_square_fermi_speed_1e6_m_per_s": 0.52, "states_of_both_spins_at_fermi_level_per_eV_per_atom": 0.19, "electron_phonon_coupling_lambda": 0.27, "transport_electron_phonon_coupling": 0.33, "phonon_energy_below_which_half_of_the_transport_coupling_lies_meV": 14, "phonon_energy_below_which_half_of_the_resistivity_at_77K_lies_meV": 13}, "structure": {"cell": {"a": 9.106, "c": 3.105}, "sites": [["Sc", "4g", 0.1745, 0.6745, 0], ["Rh", "2c", 0, 0.5, 0.5], ["Rh", "8j", 0.071, 0.2123, 0.5], ["Si", "2a", 0, 0, 0], ["B", "4g", 0.3759, 0.8759, 0]], "relaxed_in": "r²SCAN", "starting_structure": "a calculated one from the Materials Cloud three-dimensional crystals database, as copied in the data set Massive Atomic Diversity"}, "ground_state": {"method": "r²SCAN", "program": "dft", "energy_above_hull_meV_per_atom": 0, "magnetic_order": "none"}, "notes_on_the_results": {"notes": ["In μΩ cm, the resistivity is 1207 times the transport coupling, λ_tr, over the square of the plasma energy in eV, times 0.94 for how fully 300 K excites the phonons, and times 0.74 for the rest: the current favours the states that scatter least, and the bands change within kT of the Fermi level. The rise with temperature and the value at 77 K are by Ziman's formula, which at 77 K lay 10 to 80% above the full Boltzmann equation in our tests.", "The wire is a square one along c, the best of three directions at right angles, whose walls scatter every electron diffusely. Wires in other directions may differ: in our two tests on cubic metals, they gave up to 7% more in NiAl, and about twice as much in ReO₃.", "The mean free path isn't scaled to the converged plasma energy, and its convergence with the mesh for the Fermi surface wasn't checked. With an eighth of the points on the mesh for the Fermi surface, the resistivity comes out within 1%, and the wire's differs by 1%. The full mesh's density of states is within 3% of the converged one. The phonons' own mesh wasn't refined. At q = (0.5, 0, 0), q = (0.5, 0, 0.5), q = (0.5, 0.5, 0) and q = (0.5, 0.5, 0.5) in the reciprocal axes of the cell that is given, where a distortion would double the primitive cell, the phonons are merely interpolated, so an instability there could be missed."]}, "run_times": {"this_property": ["r²SCAN single point (20 atoms, 32 k-points): 10 s on 4 vCPUs (Intel Xeon).", "r²SCAN single point (20 atoms, 352 k-points): 7 s on 16 vCPUs (AMD EPYC).", "r²SCAN relaxation (20 atoms, 144 k-points, 3 steps): 9 s on 16 vCPUs (AMD EPYC).", "r²SCAN DFPT electron–phonon coupling with its ground state, Boltzmann resistivity and Eliashberg equations (20 atoms, 108 k-points, 4-point q-mesh, 2,048-point fine k- and q-mesh): 2.0 h on 60 vCPUs (Intel Xeon).", "Together these used 120 vCPU-hours."]}}